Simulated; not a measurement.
{"formula": "Ca2PtZn3Ga4", "space_group": "P-4m2", "property": "relaxed structure and formation energy", "method": {"name": "r²SCAN", "program": "dft", "known_error": "On alloys and other crystals with few anions or none in our tests, it missed measured formation enthalpies by 0.05 eV per atom and volumes by 1.5% on average. Its competing phases and elements may have used any of our builds. Put on one zero, their energies agreed within 0.13 meV per atom in nine of ten, but about one magnetic run in fifty ended in another state."}, "notes": ["A learned potential took the relaxation's first steps, and DFT finished it. No distortion of lower symmetry was looked for, except any that an order of spins or orbitals brings, so the crystal may be unstable against one.", "The values with spin–orbit coupling rest on a further run, with no atom moved. All the others leave it out.", "The hull is built from a list of measured and predicted phases of these elements, in the same method. Most of those were relaxed by a learned potential and then loosely by DFT, which in a few left the potential's cell as it was.", "In our tests the cohesive energies of 22 transition metals missed by 0.4 eV per atom on average, and a compound carries its elements' errors in proportion.", "The states at the Fermi level are averaged over about 0.1 eV.", "A label such as Zn1 counts that element's sites, in the structure's order.", "The formation energy is relative to fcc Ca, fcc Pt, hcp Zn and α-Ga.", "Our list of phases has no other structure of this formula, so none was compared."], "values": {"formation_energy_eV_per_atom": -0.508, "energy_above_hull_meV_per_atom": 50, "cohesive_energy_eV_per_atom": 3.07, "band_gap_eV": 0.0, "states_at_fermi_level_per_eV_per_atom": 0.39, "unenhanced_sommerfeld_coefficient_mJ_per_K2_per_mol_of_atoms": 0.91, "density_g_per_cm3": 6.65, "volume_Å3_per_atom": 18.74, "magnetic_order": "none", "formation_energy_with_spin_orbit_eV_per_atom": -0.503, "band_gap_with_spin_orbit_eV": 0.0, "states_at_fermi_level_with_spin_orbit_per_eV_per_atom": 0.39, "dimensions_of_bonding": 3, "is_polar": false, "nearest_neighbours_Å": {"Zn–Ga": 2.46, "Pt–Ga": 2.52, "Ca–Ga": 3.2}, "neighbours": {"Ca": "8 Ga (4 at 3.20 and 4 at 3.43 Å), 6 Zn (4 at 3.21 and 2 at 3.36 Å) and 2 Pt at 3.36 Å", "Pt": "4 Ga at 2.52 Å, 4 Zn at 2.96 Å and 4 Ca at 3.36 Å [distorted cuboctahedron]", "Zn1": "4 Ga at 2.52 Å, 4 Pt at 2.96 Å and 4 Ca at 3.36 Å [distorted cuboctahedron]", "Zn2": "5 Ga (1 at 2.46 and 4 at 2.56 Å) and 4 Ca at 3.21 Å", "Ga1 and Ga2": "4 Zn at 2.56 Å, 4 Ga at 2.96 Å and 4 Ca at 3.43 Å [distorted cuboctahedron]", "Ga3": "3 Zn (1 at 2.46 and 2 at 2.52 Å), 2 Pt at 2.52 Å and 4 Ca at 3.20 Å"}, "lowest_mixture_of_other_formulas": [{"formula": "CaZn2Ga2", "space_group": "I4/mmm", "share_of_atoms": 0.534, "formation_energy_eV_per_atom": -0.409, "structure_is_from": "Alexandria"}, {"formula": "CaPtGa2", "space_group": "Cmcm", "share_of_atoms": 0.237, "formation_energy_eV_per_atom": -0.853, "structure_is_by_analogy": true}, {"formula": "Ca2Pt3Ga5", "space_group": "Ibam", "share_of_atoms": 0.136, "formation_energy_eV_per_atom": -0.875, "structure_is_by_analogy": true}, {"formula": "Ca4Zn51", "space_group": "R-3", "share_of_atoms": 0.093, "formation_energy_eV_per_atom": -0.196, "structure_is_from": "the Materials Project"}], "energy_above_that_mixture_meV_per_atom": 50}, "structure": {"cell": {"a": 4.187, "c": 10.687}, "sites": [["Ca", "2g", 0, 0.5, 0.2458], ["Pt", "1a", 0, 0, 0], ["Zn", "1b", 0.5, 0.5, 0], ["Zn", "2g", 0, 0.5, 0.6379], ["Ga", "1c", 0.5, 0.5, 0.5], ["Ga", "1d", 0, 0, 0.5], ["Ga", "2g", 0, 0.5, 0.8683]], "relaxed_in": "r²SCAN", "before_relaxation": {"source": "a calculated one from the Alexandria database", "space_group": "P-4m2", "cell": {"a": 4.253, "c": 10.748}, "sites": [["Ca", "2g", 0, 0.5, 0.2443], ["Pt", "1a", 0, 0, 0], ["Zn", "1b", 0.5, 0.5, 0], ["Zn", "2g", 0, 0.5, 0.6386], ["Ga", "1c", 0.5, 0.5, 0.5], ["Ga", "1d", 0, 0, 0.5], ["Ga", "2g", 0, 0.5, 0.8689]]}}, "notes_on_the_results": {"notes": ["No lower state came from starting with parallel spins."]}, "run_times": {"relaxation_and_ground_state": ["The learned potential PET-MAD, first guess at the structure, which DFT may not use (10 atoms): 10 s on 4 vCPUs (Intel Xeon).", "r²SCAN single point, 5 runs (10 atoms): from 14 s (196 k-points, light settings) to 25 s (486 k-points) on 4 vCPUs (AMD EPYC), summing to 95 s.", "r²SCAN relaxation (10 atoms, 196 k-points, 5 steps): 28 s on 4 vCPUs (AMD EPYC).", "r²SCAN relaxation (10 atoms, 486 k-points, 5 steps): 10 s on 16 vCPUs (AMD EPYC).", "r²SCAN single point with band energies (10 atoms, 256 k-points, bands at 126 k-points): 14 s on 16 vCPUs (AMD EPYC).", "r²SCAN single point with density of states (10 atoms, 147 k-points, 1,176-point k-mesh for the density of states): 23 s on 4 vCPUs (AMD EPYC).", "r²SCAN+SOC single point with density of states (10 atoms, 147 k-points, 1,176-point k-mesh for the density of states): 43 s on 16 vCPUs (AMD EPYC).", "Together these used 28 vCPU-minutes."]}}